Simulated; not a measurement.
{"material": "amorphous SiO₂/largely crystalline HfO₂ with an oxide layer of 75% Lu and 25% P", "family": "dipole layers between amorphous silica and largely crystalline hafnia", "design": {"dopant": "Lu", "codopant": "P", "share": 25}, "added_cations_1e14_per_cm2": {"Lu": 5.44, "P": 1.81}, "method": "Learned potentials made this structure. NEP89 quenched the two films, and PET-MAD relaxed them, and then, with every mass set to 25 u, melted the middle of the stack at 5000 K, held it at 3200 K for 4.5 ps, cooled it to 1400 K in 9 ps and then to 100 K, and relaxed it. r²SCAN at 500 eV (PAW, Γ point, dipole correction) then relaxed it for up to 12 steps, towards 0.12 eV/Å. Atoms tagged 0 stayed where the potentials put them, and those tagged 2 moved as one body. The undoped stacks' and crystalline oxides' values were calculated beforehand in the DFT code, with the same PAW files. A threshold shift is the vacuum step of a blank, which is the same stack with a layer of HfO₂, less this stack's. In trials with P alone, no chain of bonds joined the silica to the hafnia in 3 of 16 cells. The shift of such a cell is that of two separate faces with the oxide between them, and not of a bonded gate stack.", "check_against_measurements": "This method missed its check: for six elements, differences between mean shifts were 0.32 V off, where 0.25 was allowed and predicting no change gives 0.44. That supports a large change's direction, and not its size. The other quantities are unchecked. No measured shift was compared for Lu. No measured shift was compared for P.", "limits": "There is no silicon channel, gate metal or fixed charge, and the layer was put at the interface by hand. The potentials have no explicit long-range electrostatics. PET-MAD's energies favour large dipoles more than r²SCAN's do, so it probably exaggerates differences between layers. The slab's free faces can set its gap. The melt's height is fixed by an assumed volume for each oxide, which the added thickness mostly repeats.", "note": "This is one small glass. Its step scatters from glass to glass by 0.6 to 1.2 V, depending on the layer, so only the mean of many is a prediction. A state's shares are as the DFT code divides it among the atoms, and another division would give other shares.", "zero_of_the_shifts": "The blank only adds HfO₂ to HfO₂, which should shift nothing, yet its vacuum step lies 0.26 ± 0.05 V from that of the stack with no layer, for an unknown cause. So the zero of these shifts is unsure by about that much, and those from the blank were mostly more negative than the measured ones.", "threshold_shift_of_all_cells_V": {"mean": -0.301, "standard_error": 0.088, "cells": 125, "mean_from_the_stack_with_no_layer": -0.046}, "r2SCAN": {"vacuum_step_hafnia_less_silica_eV": -2.824, "slab_gap_eV": 2.904, "highest_filled_state_shares": {"Si": 0.04, "O": 0.91, "Hf": 0.0, "P": 0.0, "Lu": 0.04}, "lowest_empty_state_shares": {"Si": 0.0, "O": 0.4, "Hf": 0.59, "P": 0.0, "Lu": 0.0}, "threshold_shift_V": 0.742, "largest_force_left_eV_per_angstrom": 0.098, "dopants": {"Lu": {"effective_coordination_number": 5.08, "oxygen_bond_angstrom": 2.196, "share_of_its_oxygens_on_Si": 0.5, "share_of_its_oxygens_on_Hf": 0.54}, "P": {"effective_coordination_number": 3.93, "oxygen_bond_angstrom": 1.533, "share_of_its_oxygens_on_Si": 0.12, "share_of_its_oxygens_on_Hf": 0.38}}, "Si_O_Si_bridges": 41, "oxygens_on_one_Si": 14, "O_O_bonds": 0}, "structure_from_the_learned_potentials": {"cell_angstrom": [10.5, 10.5, 29.0], "elements": "Si Si Si O O Si O Si O O O O O Si O Si O Si O O O Si O O Si O O O O O Si Si Si O Si Si O Si O O O O Si O Si O O O O O Si Si O O O Si Si O O O Si O O Si O O O O O O O O Hf O O O Hf O O O O O O O O O O O Hf Hf O O O O Hf O Hf Hf Hf Hf Hf O O O O Hf O Hf O Hf Hf O O O O Hf O O Hf O Hf Hf Hf O O Hf Hf O Hf Hf O O O O Hf O O O O O O O O O O P O P O O Lu O Lu Lu O Lu Lu O O O O O O O Lu O", "tags": "1000001001111010101000100000111111001100000110100011111111101111011010001222122122122221111112211121212112121222112111222112211122122121112212211111111111111111111111", "positions_angstrom": [[4.687, 7.629, 11.214], [4.351, 6.326, 8.641], [2.448, 8.462, 7.793], [2.838, 4.144, 5.952], [7.627, 9.33, 5.095], [5.653, 1.527, 7.542], [5.14, 0.742, 8.854], [7.677, 0.293, 5.789], [6.146, 0.677, 6.223], [9.787, 3.3, 12.074], [6.24, 7.22, 11.535], [4.022, 6.475, 10.228], [3.934, 7.808, 12.601], [7.079, 5.138, 5.895], [8.643, 10.174, 11.707], [1.261, 4.443, 6.202], [1.31, 4.037, 10.542], [0.442, 7.311, 6.143], [4.696, 9.032, 10.353], [1.574, 8.473, 6.409], [0.241, 3.421, 5.401], [9.214, 2.897, 5.718], [8.456, 6.274, 15.626], [8.537, 1.519, 5.058], [8.112, 7.9, 5.725], [5.745, 7.101, 8.483], [7.882, 7.853, 7.346], [10.353, 6.924, 7.594], [9.401, 3.965, 9.566], [0.567, 0.234, 10.829], [0.052, 7.609, 9.089], [9.562, 10.283, 10.409], [6.984, 5.522, 15.214], [0.23, 6.206, 9.893], [7.291, 6.694, 8.335], [4.309, 4.074, 6.631], [2.092, 10.196, 12.881], [7.724, 6.599, 11.335], [3.362, 9.729, 8.14], [4.557, 2.524, 6.943], [8.149, 4.062, 5.333], [8.451, 0.153, 7.207], [8.473, 1.536, 8.075], [9.626, 8.823, 9.645], [4.064, 10.256, 9.522], [7.405, 5.312, 7.487], [1.488, 8.353, 9.079], [3.285, 7.091, 7.707], [7.002, 2.208, 8.145], [9.685, 7.836, 5.29], [1.27, 9.822, 14.214], [8.582, 3.67, 10.946], [8.057, 6.771, 9.726], [1.114, 4.486, 13.393], [10.435, 7.577, 16.567], [9.038, 6.867, 17.073], [1.892, 0.678, 11.598], [9.085, 1.017, 9.465], [7.708, 7.511, 17.787], [4.376, 4.826, 8.066], [0.908, 3.567, 12.049], [7.558, 2.534, 11.334], [1.722, 2.168, 12.285], [0.374, 4.666, 9.346], [0.984, 4.418, 7.822], [3.12, 0.594, 10.554], [0.066, 8.76, 13.975], [9.368, 2.627, 7.315], [8.693, 7.247, 12.433], [7.318, 6.586, 5.16], [1.026, 5.926, 5.565], [5.529, 4.662, 5.705], [3.184, 10.037, 19.799], [3.838, 6.353, 22.119], [6.325, 1.107, 23.878], [3.838, 9.853, 22.121], [8.269, 2.732, 19.936], [6.368, 6.354, 21.921], [1.121, 6.349, 21.942], [4.648, 2.649, 18.386], [6.324, 4.605, 23.876], [3.526, 1.099, 23.939], [4.425, 1.069, 20.42], [8.765, 8.101, 23.942], [1.08, 4.6, 23.898], [6.325, 8.11, 23.871], [9.095, 2.846, 22.127], [7.045, 1.152, 20.067], [7.942, 9.827, 20.196], [5.732, 8.34, 18.262], [7.305, 4.345, 14.215], [7.57, 4.628, 19.994], [6.288, 4.907, 16.587], [6.367, 9.86, 21.917], [2.377, 6.35, 23.522], [9.197, 8.133, 20.318], [3.466, 6.089, 19.56], [3.391, 2.848, 19.946], [10.212, 1.098, 22.422], [0.459, 1.285, 18.509], [7.618, 9.851, 23.506], [2.153, 4.459, 19.855], [1.122, 9.851, 21.941], [6.238, 1.28, 13.721], [1.879, 6.668, 18.442], [2.377, 2.849, 23.522], [9.617, 0.825, 20.101], [10.21, 4.598, 22.424], [6.613, 8.286, 20.143], [7.618, 6.351, 23.509], [2.377, 9.85, 23.522], [9.094, 9.849, 22.125], [3.879, 8.111, 20.02], [3.933, 5.068, 17.907], [6.37, 2.849, 21.919], [5.88, 4.37, 18.454], [1.354, 2.627, 17.255], [7.256, 2.801, 18.185], [7.618, 2.848, 23.508], [3.525, 8.1, 23.938], [4.956, 4.603, 22.402], [6.042, 1.107, 18.172], [7.844, 6.654, 19.827], [1.122, 2.845, 21.94], [3.84, 2.852, 22.123], [2.02, 8.131, 17.057], [1.454, 3.275, 15.274], [9.717, 2.669, 15.163], [4.955, 8.104, 22.4], [4.958, 1.103, 22.402], [9.379, 5.878, 18.344], [1.081, 8.102, 23.899], [8.764, 4.598, 23.94], [0.714, 4.923, 16.044], [10.211, 8.101, 22.424], [5.778, 6.375, 18.991], [2.025, 1.346, 19.748], [4.713, 4.466, 20.334], [1.082, 1.102, 23.899], [8.768, 1.097, 23.94], [10.05, 3.09, 19.1], [9.095, 6.35, 22.13], [3.524, 4.602, 23.937], [4.585, 10.097, 18.37], [2.479, 6.8, 15.249], [5.831, 0.308, 14.804], [9.779, 0.717, 16.865], [9.791, 1.167, 15.407], [5.753, 6.538, 14.808], [3.291, 3.679, 15.191], [0.727, 4.698, 18.193], [1.712, 9.721, 18.345], [4.304, 8.328, 14.564], [7.874, 2.526, 13.416], [4.355, 10.475, 14.788], [8.427, 9.089, 13.391], [4.089, 5.452, 15.862], [0.738, 0.828, 14.814], [7.186, 9.894, 18.282], [8.754, 0.522, 14.524], [6.227, 0.902, 16.188], [6.506, 9.39, 14.573], [7.838, 5.007, 11.461], [2.22, 9.287, 15.376], [0.513, 6.441, 14.547], [4.154, 7.847, 16.981]]}, "structure_after_r2SCAN": {"cell_angstrom": [10.5, 10.5, 29.0], "elements": "Si Si Si O O Si O Si O O O O O Si O Si O Si O O O Si O O Si O O O O O Si Si Si O Si Si O Si O O O O Si O Si O O O O O Si Si O O O Si Si O O O Si O O Si O O O O O O O O Hf O O O Hf O O O O O O O O O O O Hf Hf O O O O Hf O Hf Hf Hf Hf Hf O O O O Hf O Hf O Hf Hf O O O O Hf O O Hf O Hf Hf Hf O O Hf Hf O Hf Hf O O O O Hf O O O O O O O O O O P O P O O Lu O Lu Lu O Lu Lu O O O O O O O Lu O", "tags": "1000001001111010101000100000111111001100000110100011111111101111011010001222122122122221111112211121212112121222112111222112211122122121112212211111111111111111111111", "positions_angstrom": [[4.689, 7.571, 11.174], [4.351, 6.326, 8.641], [2.448, 8.462, 7.793], [2.838, 4.144, 5.952], [7.627, 9.33, 5.095], [5.653, 1.527, 7.542], [5.2, 0.69, 8.842], [7.677, 0.293, 5.789], [6.146, 0.677, 6.223], [9.793, 3.256, 11.978], [6.26, 7.213, 11.486], [4.016, 6.417, 10.219], [3.938, 7.621, 12.567], [7.079, 5.138, 5.895], [8.858, 10.21, 11.793], [1.261, 4.443, 6.202], [1.329, 3.847, 10.423], [0.442, 7.311, 6.143], [4.67, 8.991, 10.358], [1.574, 8.473, 6.409], [0.241, 3.421, 5.401], [9.214, 2.897, 5.718], [8.884, 5.748, 15.325], [8.537, 1.519, 5.058], [8.112, 7.9, 5.725], [5.745, 7.101, 8.483], [7.882, 7.853, 7.346], [10.353, 6.924, 7.594], [9.367, 3.968, 9.546], [0.671, 0.156, 10.662], [0.074, 7.551, 9.104], [9.634, 10.245, 10.37], [7.415, 4.981, 14.891], [0.29, 6.141, 9.9], [7.291, 6.694, 8.335], [4.309, 4.074, 6.631], [2.216, 9.933, 12.687], [7.666, 6.433, 11.256], [3.362, 9.729, 8.14], [4.557, 2.524, 6.943], [8.149, 4.062, 5.333], [8.451, 0.153, 7.207], [8.473, 1.536, 8.075], [9.627, 8.749, 9.693], [4.104, 10.233, 9.501], [7.405, 5.312, 7.487], [1.496, 8.323, 9.085], [3.285, 7.091, 7.707], [7.002, 2.208, 8.145], [9.685, 7.836, 5.29], [1.519, 9.363, 14.018], [8.515, 3.596, 10.892], [8.091, 6.707, 9.699], [1.316, 4.259, 13.209], [10.844, 7.069, 16.358], [9.463, 6.292, 16.782], [1.954, 0.522, 11.52], [9.123, 0.963, 9.436], [8.169, 6.969, 17.504], [4.376, 4.826, 8.066], [0.921, 3.378, 11.91], [7.633, 2.321, 11.176], [1.647, 1.95, 12.318], [0.359, 4.606, 9.32], [0.984, 4.418, 7.822], [3.198, 0.627, 10.515], [0.306, 8.323, 13.746], [9.368, 2.627, 7.315], [8.735, 6.938, 12.32], [7.318, 6.586, 5.16], [1.026, 5.926, 5.565], [5.529, 4.662, 5.705], [3.68, 9.451, 19.493], [4.382, 5.759, 21.789], [6.869, 0.512, 23.548], [4.382, 9.258, 21.791], [8.786, 2.176, 19.638], [6.912, 5.759, 21.592], [1.664, 5.755, 21.612], [5.079, 2.126, 18.068], [6.868, 4.01, 23.546], [4.07, 0.505, 23.609], [5.044, 0.493, 20.045], [9.309, 7.506, 23.612], [1.624, 4.005, 23.569], [6.869, 7.515, 23.542], [9.638, 2.252, 21.797], [7.633, 0.55, 19.848], [8.498, 9.22, 19.833], [6.213, 7.759, 17.964], [7.714, 3.773, 13.931], [8.07, 4.052, 19.728], [6.761, 4.357, 16.281], [6.911, 9.266, 21.588], [2.921, 5.756, 23.192], [9.726, 7.522, 20.004], [3.971, 5.525, 19.243], [3.884, 2.302, 19.655], [10.756, 0.503, 22.092], [1.002, 0.774, 18.263], [8.162, 9.257, 23.176], [2.67, 3.896, 19.573], [1.666, 9.257, 21.611], [6.485, 0.73, 13.572], [2.315, 6.122, 18.229], [2.92, 2.254, 23.192], [10.19, 0.261, 19.834], [10.753, 4.003, 22.094], [7.126, 7.709, 19.841], [8.162, 5.756, 23.179], [2.921, 9.256, 23.192], [9.638, 9.254, 21.795], [4.396, 7.533, 19.759], [4.394, 4.522, 17.58], [6.913, 2.255, 21.589], [6.355, 3.798, 18.118], [1.778, 2.116, 16.958], [7.7, 2.214, 17.955], [8.161, 2.253, 23.178], [4.069, 7.506, 23.608], [5.5, 4.008, 22.073], [6.436, 0.541, 18.089], [8.329, 6.056, 19.532], [1.666, 2.25, 21.61], [4.384, 2.257, 21.793], [2.437, 7.553, 16.828], [1.736, 2.792, 14.941], [10.025, 2.177, 15.02], [5.499, 7.51, 22.07], [5.501, 0.508, 22.072], [9.799, 5.278, 18.031], [1.625, 7.507, 23.569], [9.308, 4.003, 23.61], [1.071, 4.428, 15.798], [10.754, 7.506, 22.094], [6.261, 5.794, 18.696], [2.581, 0.77, 19.508], [5.23, 3.892, 20.021], [1.625, 0.508, 23.569], [9.311, 0.502, 23.611], [10.601, 2.577, 18.919], [9.639, 5.756, 21.8], [4.068, 4.008, 23.607], [5.031, 9.494, 18.061], [2.904, 6.251, 15.109], [6.086, -0.15, 14.733], [10.105, 0.274, 16.812], [10.081, 0.694, 15.345], [6.169, 5.994, 14.509], [3.577, 3.155, 14.816], [1.209, 4.16, 17.908], [2.185, 9.177, 18.096], [4.663, 7.864, 14.47], [8.173, 1.888, 13.134], [4.613, 10.012, 14.754], [8.645, 8.761, 13.281], [4.505, 4.846, 15.513], [1.004, 0.303, 14.746], [7.624, 9.343, 17.998], [8.998, 0.01, 14.564], [6.535, 0.478, 16.063], [6.756, 8.91, 14.534], [7.566, 4.838, 11.297], [2.487, 8.712, 15.109], [0.91, 6.056, 14.342], [4.566, 7.299, 16.766]]}, "run_times": ["melt and quench of 2 cells with the learned potential PET-MAD, 64 runs (166 atoms): 4,031 to 7,036 s each on 4 vCPUs (AMD EPYC).", "r²SCAN relaxation, 126 runs (166 atoms): 109 to 1,159 s each on 16 vCPUs (AMD EPYC, Intel Xeon).", "HSE06 single point, 4 runs (166 atoms): 487 to 1,197 s each on 16 vCPUs (AMD EPYC, Intel Xeon)."]}